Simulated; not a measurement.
{"formula": "Cs2Te3", "space_group": "Cmc2_1", "property": "self-trapping of a carrier as a small polaron", "of": {"carrier": "electron"}, "method": {"name": "r²SCAN+rVV10 supercell at one k-point, searched from several distortions in PBEsol, with the carrier's self-interaction avoided by taking its energy from an orbital of the distorted, neutral cell and its forces from a run with a twentieth of it", "program": "VASP 6.6.1, with our DFT code for the permittivities", "known_error": "In 34 cases in oxides and halides, of which only three were free holes, it agreed with measurement on whether a carrier traps itself."}, "notes": ["A starting distortion around a single atom was calculated for Cs, and for no other element.", "The values leave out spin–orbit coupling.", "The remaining notes are on the crystal's structure and ground state.", "Without spin–orbit coupling, a narrow gap in r²SCAN+rVV10 of a compound of Sb, Te, Hg or Tl can be too wide as well as too narrow."], "structure": {"cell": {"a": 8.581, "b": 12.132, "c": 8.567}, "sites": [["Cs", "4a", 0, 0.0802, 0], ["Cs", "4a", 0, 0.4095, 0.2168], ["Te", "4a", 0, 0.2808, 0.6539], ["Te", "8b", 0.2495, 0.3326, 0.8516]], "relaxed_in": "r²SCAN+rVV10", "starting_structure": "a calculated one from the Materials Project"}, "values": {"trapping_energy_eV": 0.0}, "ground_state": {"method": "r²SCAN+rVV10", "program": "our DFT code", "energy_above_hull_meV_per_atom": 0, "magnetic_order": "none"}, "notes_on_the_results": {"notes": ["The supercell has 50 atoms, and its images lie 12.1 Å apart. In that cell, at one mean-value k-point, away from Γ, VASP relaxed two starting distortions with PBEsol, in which none bound the electron, and then the likeliest of them with r²SCAN+rVV10. In r²SCAN+rVV10, at that k-point, the undistorted cell's lowest empty orbital is 96% on Te, counting only what lies within spheres about the atoms, which would miss much of it if it is s-like.", "No self-trapped electron was found. From the likeliest starting structure it spread too far to count as localised in both functionals, even when the forces that it exerts on the atoms were artificially increased. So the trapping energy is given as 0. A large polaron, wider than the cell, isn't ruled out."]}, "run_times": {"this_property": ["Our DFT code, r²SCAN single point, 2 runs (10 atoms): 14 s (3×3×3 k-mesh) and 29 s (90 k-points) on 4 vCPUs (AMD EPYC).", "Our DFT code, r²SCAN single point with band energies (10 atoms, 60 k-points, bands at 78 k-points): 23 s on 16 vCPUs (AMD EPYC).", "Our DFT code, r²SCAN single point with band energies (10 atoms, 60 k-points, bands at 17 k-points): 37 s on 4 vCPUs (AMD EPYC).", "Our DFT code, r²SCAN DFPT Γ-point phonons, permittivity and Born charges with their ground state (10 atoms, 60 k-points, 240-point k-mesh for the density and further k-points of its own for the field's response): 5.3 min on 16 vCPUs (Intel Xeon)."]}}